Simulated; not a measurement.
{"formula": "HgCdTe2", "space_group": "R3m", "property": "Raman spectrum", "method": {"name": "harmonic modes at Γ, from force constants by displacements in r²SCAN+rVV10, and Born charges and Raman tensors by perturbation theory in r²SCAN, with Placzek's formula for a powder's areas at 532 nm and 300 K, off resonance", "program": "The DFT code, with our own scripts for the modes, their symmetries and their areas", "known_error": "In our tests on 40 insulators, half of 110 measured Raman lines were met within 1.4%, and nine in ten within 7%."}, "notes": ["Strongest means of largest area. Widths aren't calculated, and a narrow line may stand taller.", "Only a few kinds of bond are examined in naming a mode's motion, so it may also stretch others.", "The values leave out spin–orbit coupling.", "The remaining notes are on the crystal's structure and ground state.", "With spin–orbit coupling a gap in r²SCAN+rVV10 is usually too narrow, so it needn't be nearer the real one than the gap without."], "caution": "Some of these results are doubtful; see the notes after them.", "structure": {"cell": {"a": 4.615, "c": 22.558}, "sites": [["Hg", "3a", 0, 0, 0], ["Cd", "3a", 0, 0, 0.4997], ["Te", "3a", 0, 0, 0.1255], ["Te", "3a", 0, 0, 0.6249]], "relaxed_in": "r²SCAN+rVV10", "starting_structure": "a calculated one from the Materials Project"}, "values": {"lines_allowed_by_symmetry": 6, "strongest_line_cm-1": null, "strongest_line_percent_of_area": null, "strongest_line_efficiency_1e-9_per_cm_per_sr": null, "total_efficiency_1e-9_per_cm_per_sr": null, "lines": [{"frequency_cm-1": 21, "symmetry": "E", "area_percent_of_strongest": null, "kinetic_energy_and_motion": "Te 38%, Hg 32%, Cd 29%"}, {"frequency_cm-1": 89, "symmetry": "A1", "area_percent_of_strongest": null, "kinetic_energy_and_motion": "Hg 54%, Te 24%, Cd 22%"}, {"frequency_cm-1": 113, "symmetry": "E", "area_percent_of_strongest": null, "kinetic_energy_and_motion": "Te 66%, Hg 32%; stretches Hg–Te"}, {"frequency_cm-1": 125, "symmetry": "A1", "area_percent_of_strongest": null, "kinetic_energy_and_motion": "Te 65%, Cd 27%; stretches Hg–Te and Cd–Te"}, {"frequency_cm-1": 144, "symmetry": "A1", "area_percent_of_strongest": null, "kinetic_energy_and_motion": "Te 67%, Cd 31%; stretches Cd–Te"}, {"frequency_cm-1": 144, "symmetry": "E", "area_percent_of_strongest": null, "kinetic_energy_and_motion": "Te 51%, Cd 49%; stretches Cd–Te"}], "optical_modes_by_where_symmetry_allows_them": {"Raman and infrared": "3A1 + 3E"}, "mean_electronic_permittivity": null}, "ground_state": {"method": "r²SCAN+rVV10", "program": "dft", "energy_above_hull_meV_per_atom": 4, "magnetic_order": "none"}, "notes_on_the_results": {"notes": ["In r²SCAN+rVV10 the crystal has almost no gap, so any laser would be in resonance.", "In r²SCAN+rVV10 the least direct gap is only 0.17 eV, under our limit of 0.3 eV, below which the response to a field may not be converged.", "In r²SCAN+rVV10 the least direct gap is only 0.17 eV, under our limit of 0.7 eV, below which a response of third order depends strongly on the gap, and may not be converged. So the lines' areas, the permittivity and any longitudinal frequency are unsettled, and nothing that rests on them counts as a value.", "Its lines under 50 cm⁻¹ aren't counted among the strongest, in the shares or in the efficiencies. They lie close to the laser's own line, and their areas go nearly as the inverse square of an unsure frequency. As calculated, and in percent of the strongest line above 50 cm⁻¹, the area is 25 at 21 cm⁻¹.", "By the unsettled areas, the line of largest area above 50 cm⁻¹, at 89 cm⁻¹ and of symmetry A1, has an efficiency of 17621 × 10⁻⁹ per cm and steradian, and 79% of the area of all the transverse lines above 50 cm⁻¹. Together, they have 22252 × 10⁻⁹ per cm and steradian.", "In the vibration at 89 cm⁻¹, with the largest move of an atom taken as 0.1 Å, the first-order changes of length include 0.00 to +0.03 Å for Cd–Te (2.82 Å long) and −0.06 to +0.10 Å for Hg–Te (2.83 Å long).", "With a least direct gap of only 0.17 eV in r²SCAN+rVV10, the Raman strengths are rough, and in our test a gap of 1.2 eV gave ZnO the wrong strongest line. They grow fast as a gap narrows, so any error in the gap shows in them, and a laser of 2.33 eV that is near the real gap, or above it, gives other strengths, by resonance.", "Polar modes are given at their transverse frequencies, with only the Raman area that is scattered within about 15 cm⁻¹ of those. Their longitudinal and oblique waves scatter at other frequencies, up to 154 cm⁻¹, and are left out of the lines, the total and the shares.", "A separate calculation of its harmonic spectrum, by frozen waves, found no imaginary mode at its own wavevectors.", "The remaining notes are on the crystal's structure and ground state.", "In r²SCAN+rVV10, a gap as narrow as this crystal's is often half the real one, or less."]}, "run_times": {"this_property": ["r²SCAN+rVV10 finite-difference Γ-point phonons with their ground state, 2 runs (4 atoms): 21 s (256 k-points) and 77 s (1,323 k-points) on 16 vCPUs (AMD EPYC).", "r²SCAN DFPT permittivity and Born charges with their ground state (4 atoms, 256 k-points, 1,372-point k-mesh for the density and further k-points of its own for the field's response): 69 s on 16 vCPUs (AMD EPYC).", "r²SCAN DFPT Raman tensors and χ⁽²⁾ with their ground state (4 atoms, 5×5×5 k-mesh, 10×10×10 k-mesh for the density and further k-points of its own for the field's response): 7.3 min on 16 vCPUs (AMD EPYC).", "Together these used 2.7 vCPU-hours."]}}